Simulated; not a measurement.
{"formula": "LaFeAl", "space_group": "C2/m", "property": "relaxed structure and formation energy", "method": {"name": "r²SCAN", "program": "dft", "known_error": "On magnetic metals in our tests, it missed measured formation enthalpies by 0.08 eV per atom and volumes by 2% on average. Its competing phases and elements may have used any of our builds. Put on one zero, their energies agreed within 0.13 meV per atom in nine of ten, but about one magnetic run in fifty ended in another state."}, "notes": ["A learned potential took the relaxation's first steps, and DFT finished it. No distortion of lower symmetry was looked for, except any that an order of spins or orbitals brings, so the crystal may be unstable against one.", "The hull is built from a list of measured and predicted phases of these elements, in the same method. Most of those were relaxed by a learned potential and then loosely by DFT, which in a few left the potential's cell as it was.", "In our tests the cohesive energies of 22 transition metals missed by 0.4 eV per atom on average, and a compound carries its elements' errors in proportion.", "The states at the Fermi level are averaged over about 0.1 eV.", "The formation energy is relative to double hcp La, ferromagnetic bcc Fe and fcc Al.", "r²SCAN puts the magnetic metals Cr, Fe and Co too low in energy beside many of their compounds, so one that has been made can seem unstable, most of all where that element is among its competing phases. In our tests, the formation energies of CoSb, Co₂P, Zr₂Co, HfCo₂, FeGe, FeSi and Cr₃Si lay about 0.1 to 0.2 eV per atom above measured ones, but those of Pt's alloys with Cr or Fe (CrPt₃, FePt, FePt₃ and Fe₃Pt) lay about as far below.", "r²SCAN can give a metal moments that are too large, or that the real one lacks, and can choose the wrong order."], "caution": "Some of these results are doubtful; see the notes after them.", "structure": {"cell": {"a": 12.564, "b": 4.276, "c": 5.181, "beta": 109.6}, "sites": [["La", "4i", 0.12, 0, 0.3234], ["Fe", "4i", 0.2083, 0, 0.8972], ["Al", "4i", 0.4119, 0, 0.2024]], "relaxed_in": "r²SCAN", "before_relaxation": {"source": "a calculated one from the Alexandria database", "space_group": "C2/m", "cell": {"a": 11.817, "b": 4.339, "c": 5.092, "beta": 104.54}, "sites": [["La", "4i", 0.1242, 0, 0.326], ["Fe", "4i", 0.2049, 0, 0.9003], ["Al", "4i", 0.4123, 0, 0.1878]]}}, "values": {"formation_energy_eV_per_atom": -0.172, "energy_above_hull_meV_per_atom": 139, "cohesive_energy_eV_per_atom": 4.23, "band_gap_eV": 0.0, "states_at_fermi_level_per_eV_per_atom": 0.4, "unenhanced_sommerfeld_coefficient_mJ_per_K2_per_mol_of_atoms": 0.94, "density_g_per_cm3": 5.62, "volume_Å3_per_atom": 21.85, "magnetic_order": "antiferromagnetic", "kind_of_order_is_decided_in_this_method": false, "net_moment_μB_per_formula_unit": 0.0, "dimensions_of_bonding": 3, "is_polar": false, "nearest_neighbours_Å": {"Fe–Fe": 2.46, "Fe–Al": 2.52, "La–Fe": 2.78}, "neighbours": {"La": "5 Fe (2 at 2.78 to 2.80 and 3 at 3.49 to 3.89 Å, the nearest two 136° apart), 6 Al (2 at 3.27 and 4 at 3.38 Å) and 4 La (1 at 3.68, 2 at 3.82 and 1 at 4.02 Å) [1 more Al at 3.92 Å]", "Fe": "2 Fe at 2.46 Å, 3 Al (1 at 2.52 and 2 at 2.57 Å) and 4 La (1 at 2.78, 1 at 2.80 and 2 at 3.49 Å)", "Al": "3 Fe (1 at 2.52 and 2 at 2.57 Å), 1 Al at 3.14 Å and 6 La (2 at 3.27 and 4 at 3.38 Å)"}, "lowest_mixture_of_other_formulas": [{"formula": "LaAl", "space_group": "Cmcm", "share_of_atoms": 0.667, "formation_energy_eV_per_atom": -0.466, "structure_is_from": "the Materials Project"}, {"formula": "Fe", "share_of_atoms": 0.333}], "energy_above_that_mixture_meV_per_atom": 139}, "notes_on_the_results": {"notes": ["Another structure of this formula, one built by analogy with a form of DyFeAl, in space group Amm2, lies 37 meV per atom above the crystal.", "The magnetic order is undecided, since the lowest states are too close to rank with confidence."]}, "run_times": {"relaxation_and_ground_state": ["The learned potential PET-OMat, first guess at the structure, which DFT may not use (6 atoms): 11 s on 4 vCPUs (AMD EPYC).", "r²SCAN single point, 14 runs (6 atoms): from 12 s (100 k-points, spin-polarised) to 63 s (360 k-points, spin-polarised, light settings) on 4 vCPUs (AMD EPYC), summing to 6.4 min.", "r²SCAN single point, 30 runs (spin-polarised): from 7 s (6 atoms, 360 k-points, light settings) to 23 s (12 atoms, 384 k-points) on 16 vCPUs (AMD EPYC), summing to 6.2 min.", "r²SCAN relaxation, 4 runs (spin-polarised): from 17 s (12 atoms, 150 k-points, 4 steps) to 56 s (12 atoms, 180 k-points, 8 steps) on 16 vCPUs (AMD EPYC), summing to 2.0 min.", "r²SCAN single point with band energies (12 atoms, 384 k-points, bands at 257 k-points, spin-polarised): 40 s on 16 vCPUs (AMD EPYC).", "Together these used 2.8 vCPU-hours."]}}